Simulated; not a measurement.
{"formula": "Ba5Ti4MoO15", "space_group": "Cmmm", "property": "surface energy and work function", "of": {"face": "(0 4 1)", "terminations": ["O (out of TiO2), with BaO at 0.36 Å, TiO (out of TiO2) at 0.70 Å, BaO at 1.05 Å, TiO2 at 1.39 Å, BaO at 1.76 Å and MoO2 at 2.09 Å beneath it as cut", "O (out of TiO2), with TiO (out of TiO2) at 0.70 Å, BaO at 1.05 Å, TiO2 at 1.39 Å, BaO at 1.76 Å and MoO2 at 2.09 Å beneath it as cut"]}, "method": {"name": "r²SCAN on a slab", "program": "dft"}, "notes": ["The cut isn't flat, but goes round some atoms.", "The cut breaks 26.0 Ba–O (2.81 to 2.90 Å), 8.7 Ti–O (2.00 to 2.01 Å) and 1.1 Mo–O (2.00 Å) bonds per nm², for the two new faces together.", "The slab's two sides differ, so its energy and stress are their means, and any pair of numbers is in the order of the terminations.", "In r²SCAN+U (U = 1.4 eV on Ti and 2.7 eV on Mo) the crystal is a metal. Here it's relaxed and cut without the U, which our slabs keep only for closed shells, or for magnets with a clear gap. The slab's d or f electrons may still have settled in other orbitals than the crystal's, which isn't checked directly.", "The slab is bare and stoichiometric. A learned potential (PET-OMat) chose its cut and starting positions, from which r²SCAN relaxed it, with its middle held.", "The remaining notes are on the crystal's structure and ground state.", "Without a U, r²SCAN can turn an insulating oxide or halide with moments into a metal.", "r²SCAN can give a metal moments that are too large, or that the real one lacks, and can choose the wrong order."], "caution": "Some of these results are doubtful; see the notes after them.", "values": {"mean_surface_energy_J_per_m2": null, "work_function_eV": null}, "structure": {"cell": {"a": 5.675, "b": 28.397, "c": 3.991}, "sites": [["Ba", "2a", 0, 0, 0], ["Ba", "4i", 0, 0.2003, 0], ["Ba", "4i", 0, 0.398, 0], ["Ti", "4j", 0, 0.1005, 0.5], ["Ti", "4j", 0, 0.2997, 0.5], ["Mo", "2c", 0.5, 0, 0.5], ["O", "2b", 0.5, 0, 0], ["O", "4f", 0.25, 0.25, 0.5], ["O", "4i", 0, 0.1003, 0], ["O", "4i", 0, 0.2998, 0], ["O", "8q", 0.2474, 0.0509, 0.5], ["O", "8q", 0.2491, 0.3495, 0.5]], "relaxed_in": "r²SCAN", "starting_structure": "a calculated one from the Materials Project", "slab": {"atoms": 150, "thickness_A": 10.4, "surface_cell": {"a": 11.35, "b": 16.53, "gamma": 80.1}}}, "ground_state": {"method": "r²SCAN", "program": "dft", "energy_above_hull_meV_per_atom": 5, "magnetic_order": "antiferromagnetic"}, "notes_on_the_results": {"notes": ["Those differ slightly, which adds to the error of any difference between the runs, and can by itself fail a check.", "The slab, or the cell that it's set against, may not have kept the crystal's state of spins and orbitals. So its figures are unreliable, and none is given as a value.", "The remaining notes are on the crystal's structure and ground state.", "The ground state's Fermi level lies about 0.9 eV above a gap of about 1.2 eV, with 4 electrons between them for every 50 atoms."], "on_the_method": {"known_error": "None applies, since it gives no value."}}, "run_times": {"this_property": ["The learned potential PET-OMat, first guess at the structure, which DFT may not use (50 atoms): 15 s on 4 vCPUs (AMD EPYC).", "The learned potential PET-OMat, screening and relaxations of candidate slabs, 4 runs: from 83 s (at most 96 atoms, 1 face) to 5.9 min (at most 173 atoms, 6 faces) on 16 vCPUs (AMD EPYC), summing to 11 min.", "r²SCAN relaxation in a fixed cell (150 atoms, 12 k-points, spin-polarised, cell with vacuum, 7 steps): 37 min on 32 vCPUs (Intel Xeon).", "r²SCAN relaxation in a fixed cell, 5 runs (50 atoms, spin-polarised, cell with vacuum): from 2.0 min (40 k-points, 7 steps) to 3.8 min (30 k-points, 9 steps) on 16 vCPUs (AMD EPYC), summing to 14 min.", "r²SCAN single point, with its SCF unconverged (150 atoms, 20 k-points, spin-polarised, cell with vacuum): 3.6 h on 32 vCPUs (Intel Xeon).", "r²SCAN single point, out of memory (150 atoms, 20 k-points, spin-polarised, cell with vacuum): 5 s on 32 vCPUs (Intel Xeon).", "r²SCAN single point (150 atoms, 20 k-points, spin-polarised, cell with vacuum): 53 min on 32 vCPUs (AMD EPYC).", "r²SCAN single point, 7 runs (50 atoms, spin-polarised): from 1.7 min (70 k-points, cell with vacuum) to 7.2 min (380 k-points) on 16 vCPUs (AMD EPYC), summing to 24 min.", "r²SCAN relaxation in a fixed cell, with its SCF unconverged, 2 runs (150 atoms, 12 k-points, spin-polarised, cell with vacuum, 3 steps): 6.5 to 8.4 h each on 32 vCPUs (Intel Xeon).", "r²SCAN relaxation in a fixed cell, out of memory (150 atoms, 12 k-points, spin-polarised, cell with vacuum): 6 s on 32 vCPUs (Intel Xeon).", "Together these used 653 vCPU-hours.", "These runs were for 6 cuts of its faces together."]}}